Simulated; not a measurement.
{"formula": "Ba3In2P4", "space_group": "C2/c", "property": "self-trapping of a carrier as a small polaron", "of": {"carrier": "hole"}, "method": {"name": "r²SCAN+rVV10 supercell at one k-point, searched from several distortions in PBEsol, with the carrier's self-interaction avoided by taking its energy from an orbital of the distorted, neutral cell and its forces from a run with a twentieth of it", "program": "VASP 6.6.1, with our DFT code for the permittivities", "known_error": "In 34 cases in oxides and halides, of which only three were free holes, it agreed with measurement on whether a carrier traps itself."}, "notes": ["A starting distortion around a single atom was calculated for P, and for no other element.", "Only a few of the crystal's bonds and sites were distorted, so a trap elsewhere isn't ruled out.", "The remaining notes are on the crystal's structure and ground state.", "The gap in r²SCAN+rVV10 is typically 20 to 30% too narrow, by our tests."], "caution": "The crystal's structure or ground state is in some doubt; see the notes after the results.", "structure": {"cell": {"a": 14.012, "b": 10.871, "c": 7.07, "beta": 90.14}, "sites": [["Ba", "4e", 0, 0.0989, 0.25], ["Ba", "8f", 0.1225, 0.3705, 0.5438], ["In", "8f", 0.2037, 0.1224, 0.9158], ["P", "8f", 0.1162, 0.3253, 0.027], ["P", "8f", 0.1581, 0.0854, 0.568]], "relaxed_in": "r²SCAN+rVV10", "starting_structure": "a calculated one from the Materials Project"}, "values": {"trapping_energy_eV": 0.0}, "ground_state": {"method": "r²SCAN+rVV10", "program": "our DFT code", "energy_above_hull_meV_per_atom": 0, "magnetic_order": "none"}, "notes_on_the_results": {"notes": ["The supercell has 54 atoms, and its images lie 10.9 Å apart. In that cell, at one mean-value k-point, away from Γ, VASP relaxed two starting distortions with PBEsol, in which none bound the hole, and then the likeliest of them with r²SCAN+rVV10. In r²SCAN+rVV10, at that k-point, the undistorted cell's highest filled orbital is 79% on P, 11% on Ba and 10% on In, counting only what lies within spheres about the atoms.", "No self-trapped hole was found. From the likeliest starting structure it spread too far to count as localised in both functionals, even when the forces that it exerts on the atoms were artificially increased. So the trapping energy is given as 0. A large polaron, wider than the cell, isn't ruled out.", "The remaining notes are on the crystal's structure and ground state.", "Learned potentials relaxed some other structures of this formula and put them higher, and DFT didn't calculate them, so one may still be lower."]}, "run_times": {"this_property": ["Our DFT code, r²SCAN single point (18 atoms, 24 k-points): 9 s on 4 vCPUs (AMD EPYC).", "Our DFT code, r²SCAN single point (18 atoms, 90 k-points): 9 s on 16 vCPUs (AMD EPYC).", "Our DFT code, r²SCAN single point with band energies, 3 runs (18 atoms, 24 k-points): from 9 s (bands at 15 k-points) to 17 s (bands at 58 k-points) on 16 vCPUs (AMD EPYC), summing to 36 s.", "Our DFT code, r²SCAN DFPT Γ-point phonons, permittivity and Born charges with their ground state (18 atoms, 30 k-points, further k-points of its own for the field's response): 2.4 min on 16 vCPUs (AMD EPYC).", "pydefect, finite-size charge corrections: 2 s on 4 vCPUs (Intel Xeon)."]}}